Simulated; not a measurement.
{"material": "amorphous SiO₂/largely crystalline HfO₂ with an oxide layer of 75% Nb and 25% Sc", "family": "dipole layers between amorphous silica and largely crystalline hafnia", "design": {"dopant": "Sc", "codopant": "Nb", "share": 75}, "added_cations_1e14_per_cm2": {"Nb": 5.44, "Sc": 1.81}, "method": "Learned potentials made this structure. NEP89 quenched the two films, and PET-MAD relaxed them, and then, with every mass set to 25 u, melted the middle of the stack at 5000 K, held it at 3200 K for 4.5 ps, cooled it to 1400 K in 9 ps and then to 100 K, and relaxed it. r²SCAN at 500 eV (PAW, Γ point, dipole correction) then relaxed it for up to 12 steps, towards 0.12 eV/Å. Atoms tagged 0 stayed where the potentials put them, and those tagged 2 moved as one body. The undoped stacks' and crystalline oxides' values were calculated beforehand in the DFT code, with the same PAW files. A threshold shift is the vacuum step of a blank, which is the same stack with a layer of HfO₂, less this stack's.", "check_against_measurements": "This method missed its check: for six elements, differences between mean shifts were 0.32 V off, where 0.25 was allowed and predicting no change gives 0.44. That supports a large change's direction, and not its size. The other quantities are unchecked. No measured shift was compared for Nb. Measured with Sc alone, in other stacks: −0.05 V for a whole film of its oxide, with fixed charge taken out (Adachi et al., ECS Transactions 11(4), 157, 2007).", "limits": "There is no silicon channel, gate metal or fixed charge, and the layer was put at the interface by hand. The potentials have no explicit long-range electrostatics. PET-MAD's energies favour large dipoles more than r²SCAN's do, so it probably exaggerates differences between layers. The slab's free faces can set its gap. The melt's height is fixed by an assumed volume for each oxide, which the added thickness mostly repeats.", "note": "This is one small glass. Its step scatters from glass to glass by 0.6 to 1.2 V, depending on the layer, so only the mean of many is a prediction. A state's shares are as the DFT code divides it among the atoms, and another division would give other shares.", "zero_of_the_shifts": "The blank only adds HfO₂ to HfO₂, which should shift nothing, yet its vacuum step lies 0.26 ± 0.05 V from that of the stack with no layer, for an unknown cause. So the zero of these shifts is unsure by about that much, and those from the blank were mostly more negative than the measured ones. This layer's mean shift is negative from the blank and positive from the stack with no layer, so the calculation doesn't show which way it moves a threshold.", "threshold_shift_of_all_cells_V": {"mean": -0.205, "standard_error": 0.066, "cells": 126, "mean_from_the_stack_with_no_layer": 0.056}, "r2SCAN": {"vacuum_step_hafnia_less_silica_eV": -0.314, "slab_gap_eV": 2.54, "highest_filled_state_shares": {"Si": 0.0, "O": 0.96, "Hf": 0.04, "Nb": 0.0, "Sc": 0.0}, "lowest_empty_state_shares": {"Si": 0.01, "O": 0.33, "Hf": 0.02, "Nb": 0.63, "Sc": 0.01}, "threshold_shift_V": -0.953, "largest_force_left_eV_per_angstrom": 1.228, "dopants": {"Nb": {"effective_coordination_number": 4.97, "oxygen_bond_angstrom": 1.951, "share_of_its_oxygens_on_Si": 0.32, "share_of_its_oxygens_on_Hf": 0.64}, "Sc": {"effective_coordination_number": 5.05, "oxygen_bond_angstrom": 2.09, "share_of_its_oxygens_on_Si": 0.27, "share_of_its_oxygens_on_Hf": 0.64}}, "Si_O_Si_bridges": 42, "oxygens_on_one_Si": 12, "O_O_bonds": 0}, "structure_from_the_learned_potentials": {"cell_angstrom": [10.5, 10.5, 30.0], "elements": "Si O Si O O O O O O Si O O Si O O O Si O O O Si O O O Si O O O O O Si O Si Si Si Si Si Si O O O O O Si Si O O O Si O O Si O Si Si O O Si O Si O O O O Si O O O O O Si O O O O Hf O O O O Hf O O Hf O Hf Hf O O O O O Hf O Hf O Hf O Hf Hf Hf O Hf O Hf O Hf O Hf O O Hf O O Hf O Hf O O O O O O Hf Hf Hf Hf O O O O Hf O O O O O O O O O Hf O O Nb Nb O Sc O Nb O O Nb O O O O Nb O Nb O O O O O O O O Sc O", "tags": "11010110011110111000000011111010111100011100100100101001100110111001000112222112122212121111211211121212221122211211221112111221122222221111221211111111111111111111111111", "positions_angstrom": [[8.698, 1.149, 11.576], [9.661, 3.348, 14.633], [9.562, 9.841, 6.753], [10.25, 8.757, 12.061], [8.583, 8.67, 6.144], [10.036, 3.9, 11.962], [10.321, 0.936, 12.101], [3.155, 3.699, 8.308], [9.185, 4.072, 6.048], [2.493, 6.508, 10.97], [3.737, 10.045, 10.336], [5.096, 2.577, 13.188], [6.943, 7.547, 9.944], [2.905, 9.26, 8.04], [2.185, 7.819, 10.093], [6.109, 3.442, 10.428], [2.489, 9.334, 9.606], [1.441, 1.63, 7.743], [7.373, 2.01, 6.227], [2.531, 6.176, 7.758], [7.741, 3.559, 6.679], [5.068, 5.57, 8.037], [2.299, 7.861, 5.817], [6.284, 1.317, 8.499], [6.171, 1.406, 13.018], [1.3, 3.024, 10.065], [5.868, 8.627, 10.478], [7.789, 1.755, 12.788], [5.778, 0.544, 11.692], [8.574, 0.166, 7.769], [4.988, 9.701, 11.288], [7.752, 3.458, 8.334], [3.018, 8.514, 13.099], [7.038, 2.522, 9.43], [6.177, 4.831, 11.342], [9.289, 0.596, 17.122], [7.122, 0.737, 7.242], [2.515, 6.272, 6.14], [0.587, 4.054, 7.763], [2.009, 9.688, 12.542], [6.559, 2.729, 18.135], [3.606, 5.643, 10.155], [2.121, 0.061, 5.839], [1.067, 1.28, 6.174], [8.64, 8.768, 11.949], [4.037, 5.784, 5.663], [10.129, 0.573, 5.84], [1.149, 10.149, 10.122], [3.575, 5.255, 8.592], [0.416, 9.106, 7.264], [5.06, 5.059, 12.518], [7.108, 8.424, 6.843], [5.133, 0.772, 18.696], [5.492, 5.781, 6.477], [1.964, 9.177, 6.714], [6.398, 6.048, 10.28], [7.898, 8.865, 13.384], [1.657, 3.068, 8.48], [7.347, 8.009, 8.403], [1.095, 3.888, 11.426], [8.235, 7.59, 10.938], [6.373, 9.893, 6.684], [2.869, 7.049, 12.434], [1.279, 5.472, 11.13], [0.686, 10.018, 11.678], [0.985, 2.749, 5.465], [1.237, 5.369, 5.592], [8.345, 2.011, 10.274], [6.233, 7.219, 6.211], [6.572, 4.59, 6.151], [0.334, 4.105, 6.162], [8.301, 10.148, 11.168], [2.969, 9.256, 19.454], [2.381, 8.152, 22.714], [0.618, 3.219, 24.529], [4.13, 7.039, 23.001], [5.875, 5.632, 22.515], [1.355, 2.893, 15.91], [1.304, 7.928, 17.106], [7.634, 0.412, 24.466], [4.578, 9.449, 18.095], [4.126, 3.223, 24.528], [0.624, 0.41, 24.472], [4.123, 1.788, 23.003], [7.823, 7.86, 16.403], [0.63, 7.036, 23.008], [7.917, 4.18, 18.405], [7.621, 3.222, 24.525], [1.078, 6.815, 20.727], [2.402, 6.056, 18.579], [0.506, 9.741, 20.06], [8.678, 5.232, 16.705], [9.372, 4.371, 24.102], [9.875, 4.049, 18.669], [5.749, 2.249, 20.045], [2.368, 0.375, 22.518], [10.282, 3.87, 16.722], [4.454, 7.343, 17.11], [5.92, 1.603, 16.56], [2.371, 4.371, 24.103], [2.261, 0.58, 20.341], [5.873, 2.903, 22.708], [1.191, 8.07, 19.224], [4.122, 5.662, 24.469], [0.619, 1.785, 23.0], [4.136, 8.471, 24.529], [9.348, 0.574, 20.43], [2.997, 9.99, 16.84], [5.874, 4.372, 24.097], [7.629, 8.471, 24.527], [5.88, 8.155, 22.706], [5.862, 5.665, 20.338], [3.717, 4.887, 15.316], [9.372, 5.631, 22.522], [2.706, 5.426, 20.413], [4.105, 2.113, 16.313], [9.382, 9.624, 24.098], [9.383, 8.153, 22.714], [2.676, 8.278, 14.667], [1.644, 0.562, 14.779], [7.577, 1.596, 20.768], [0.634, 8.468, 24.535], [4.395, 4.205, 20.116], [2.362, 1.45, 16.865], [9.817, 7.013, 16.367], [7.625, 1.787, 22.996], [5.882, 9.621, 24.098], [5.77, 8.064, 15.003], [5.906, 10.048, 16.613], [5.877, 0.379, 22.515], [7.62, 5.664, 24.475], [7.629, 7.038, 23.002], [4.126, 0.412, 24.471], [2.371, 2.899, 22.717], [9.378, 0.378, 22.511], [2.366, 5.627, 22.519], [4.118, 6.729, 20.811], [7.547, 6.874, 20.678], [10.319, 8.587, 15.155], [4.021, 1.582, 20.915], [0.624, 5.66, 24.479], [2.381, 9.621, 24.103], [7.048, 4.08, 20.238], [9.372, 2.906, 22.709], [9.023, 4.619, 13.392], [7.04, 9.372, 15.048], [9.069, 2.205, 17.096], [0.864, 2.263, 14.006], [1.883, 3.238, 12.672], [5.113, 4.21, 14.324], [7.461, 4.709, 12.368], [6.534, 5.785, 18.277], [7.982, 8.239, 19.428], [6.362, 3.15, 15.322], [0.55, 1.633, 20.893], [0.775, 5.596, 16.232], [6.26, 8.451, 18.778], [6.19, 6.796, 16.508], [4.48, 9.064, 12.699], [1.4, 9.388, 15.661], [8.426, 0.0, 15.888], [8.733, 10.485, 18.526], [6.16, 0.528, 14.388], [9.434, 6.168, 14.169], [8.214, 9.389, 20.754], [6.307, 5.595, 15.156], [0.382, 0.211, 16.982], [2.215, 1.754, 18.758], [2.679, 6.272, 16.603], [9.62, 7.626, 18.467]]}, "structure_after_r2SCAN": {"cell_angstrom": [10.5, 10.5, 30.0], "elements": "Si O Si O O O O O O Si O O Si O O O Si O O O Si O O O Si O O O O O Si O Si Si Si Si Si Si O O O O O Si Si O O O Si O O Si O Si Si O O Si O Si O O O O Si O O O O O Si O O O O Hf O O O O Hf O O Hf O Hf Hf O O O O O Hf O Hf O Hf O Hf Hf Hf O Hf O Hf O Hf O Hf O O Hf O O Hf O Hf O O O O O O Hf Hf Hf Hf O O O O Hf O O O O O O O O O Hf O O Nb Nb O Sc O Nb O O Nb O O O O Nb O Nb O O O O O O O O Sc O", "tags": "11010110011110111000000011111010111100011100100100101001100110111001000112222112122212121111211211121212221122211211221112111221122222221111221211111111111111111111111111", "positions_angstrom": [[8.938, 1.052, 11.404], [10.084, 3.248, 14.915], [9.562, 9.841, 6.753], [10.48, 8.615, 11.854], [8.583, 8.67, 6.144], [10.251, 3.578, 12.399], [10.497, 0.813, 12.033], [3.155, 3.699, 8.308], [9.185, 4.072, 6.048], [2.417, 6.433, 10.948], [3.897, 9.881, 10.282], [5.442, 2.538, 13.053], [7.071, 7.417, 9.907], [2.905, 9.26, 8.04], [2.188, 7.77, 10.074], [6.265, 3.327, 10.48], [2.59, 9.258, 9.603], [1.441, 1.63, 7.743], [7.373, 2.01, 6.227], [2.531, 6.176, 7.758], [7.741, 3.559, 6.679], [5.068, 5.57, 8.037], [2.299, 7.861, 5.817], [6.284, 1.317, 8.499], [6.418, 1.302, 12.822], [1.214, 3.046, 10.05], [6.022, 8.449, 10.54], [8.02, 1.592, 12.614], [5.94, 0.442, 11.531], [8.574, 0.166, 7.769], [5.146, 9.582, 11.232], [7.752, 3.458, 8.334], [3.183, 8.384, 13.041], [7.137, 2.455, 9.421], [6.504, 4.721, 11.34], [9.581, 0.72, 16.902], [7.122, 0.737, 7.242], [2.515, 6.272, 6.14], [0.587, 4.054, 7.763], [2.102, 9.583, 12.652], [7.152, 2.773, 17.699], [3.555, 5.582, 10.161], [2.121, 0.061, 5.839], [1.067, 1.28, 6.174], [8.884, 8.685, 11.71], [4.037, 5.784, 5.663], [10.129, 0.573, 5.84], [1.356, 10.17, 10.14], [3.575, 5.255, 8.592], [0.416, 9.106, 7.264], [5.42, 5.01, 12.541], [7.108, 8.424, 6.843], [5.346, 1.056, 17.944], [5.492, 5.781, 6.477], [1.964, 9.177, 6.714], [6.571, 5.906, 10.216], [8.213, 8.856, 13.171], [1.657, 3.068, 8.48], [7.347, 8.009, 8.403], [1.081, 3.87, 11.468], [8.435, 7.472, 10.779], [6.373, 9.893, 6.684], [2.921, 6.942, 12.382], [1.143, 5.467, 11.112], [0.864, 9.94, 11.659], [0.985, 2.749, 5.465], [1.237, 5.369, 5.592], [8.522, 1.939, 10.131], [6.233, 7.219, 6.211], [6.572, 4.59, 6.151], [0.334, 4.105, 6.162], [8.561, 10.058, 10.913], [3.338, 9.336, 19.072], [2.778, 8.139, 22.242], [1.015, 3.205, 24.057], [4.527, 7.025, 22.529], [6.273, 5.618, 22.043], [2.079, 3.091, 15.696], [1.633, 8.108, 16.788], [8.031, 0.398, 23.994], [4.926, 9.474, 17.769], [4.523, 3.209, 24.056], [1.022, 0.396, 24.0], [4.521, 1.774, 22.531], [8.087, 7.769, 16.149], [1.027, 7.022, 22.536], [8.609, 4.121, 18.258], [8.019, 3.208, 24.053], [1.443, 6.826, 20.33], [2.781, 6.243, 18.197], [0.877, 9.827, 19.594], [9.268, 5.144, 16.605], [9.769, 4.358, 23.63], [10.587, 4.286, 18.614], [6.108, 2.388, 19.543], [2.765, 0.362, 22.046], [11.042, 3.94, 16.698], [4.869, 7.527, 16.853], [6.638, 1.541, 16.189], [2.769, 4.357, 23.631], [2.621, 0.684, 19.84], [6.271, 2.889, 22.236], [1.551, 8.117, 18.858], [4.52, 5.649, 23.997], [1.017, 1.771, 22.528], [4.533, 8.457, 24.057], [9.721, 0.609, 20.0], [3.42, 10.093, 16.442], [6.272, 4.359, 23.625], [8.027, 8.458, 24.055], [6.278, 8.142, 22.234], [6.234, 5.721, 19.89], [4.688, 5.296, 15.448], [9.77, 5.618, 22.05], [3.036, 5.447, 19.961], [4.93, 2.512, 15.619], [9.78, 9.61, 23.626], [9.78, 8.139, 22.242], [2.983, 8.191, 14.619], [2.145, 0.794, 14.612], [7.952, 1.632, 20.254], [1.032, 8.454, 24.063], [4.787, 4.222, 19.583], [3.267, 1.628, 16.375], [10.221, 7.017, 16.059], [8.022, 1.774, 22.524], [6.28, 9.607, 23.626], [6.102, 7.962, 14.636], [6.362, 9.966, 16.368], [6.274, 0.365, 22.043], [8.018, 5.65, 24.002], [8.027, 7.025, 22.53], [4.524, 0.398, 23.999], [2.768, 2.886, 22.245], [9.776, 0.364, 22.039], [2.763, 5.613, 22.047], [4.487, 6.718, 20.364], [7.957, 6.858, 20.204], [10.611, 8.673, 14.864], [4.44, 1.581, 20.398], [1.021, 5.646, 24.007], [2.778, 9.607, 23.631], [7.407, 4.113, 19.883], [9.769, 2.892, 22.237], [8.922, 4.356, 13.841], [7.335, 9.254, 14.829], [9.728, 2.286, 17.421], [1.186, 2.477, 13.872], [2.219, 3.343, 12.48], [5.682, 4.097, 14.258], [7.856, 4.592, 12.247], [6.919, 5.75, 17.824], [8.343, 8.321, 19.022], [7.338, 3.115, 14.776], [0.929, 1.689, 20.419], [1.244, 5.707, 15.943], [6.536, 8.577, 18.642], [6.46, 6.64, 16.166], [4.612, 8.978, 12.634], [1.656, 9.6, 15.401], [8.525, 0.536, 15.674], [9.002, 10.354, 18.152], [6.378, 0.37, 14.15], [9.673, 5.976, 14.126], [8.642, 9.376, 20.4], [7.103, 5.458, 14.792], [0.583, 0.223, 16.572], [2.626, 1.822, 18.2], [3.114, 6.548, 16.224], [9.995, 7.634, 18.106]]}, "run_times": ["melt and quench of 2 cells with the learned potential PET-MAD, 64 runs (170 atoms): 2,147 to 6,907 s each on 4 vCPUs (AMD EPYC, Intel Xeon).", "r²SCAN relaxation, 126 runs (170 atoms): 148 to 974 s each on 16 vCPUs (AMD EPYC, Intel Xeon).", "HSE06 single point, 4 runs (170 atoms): 543 to 800 s each on 16 vCPUs (AMD EPYC, Intel Xeon)."]}